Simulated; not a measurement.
{"formula": "YTeCl", "space_group": "Pmmn", "property": "one free layer's structure and bands, and the energy to peel it off the crystal", "method": {"name": "r²SCAN+rVV10, with HSE06 for the gap that is marked so", "program": "dft", "known_error": "In our tests its exfoliation energies lay within the wide scatter of measurements for three crystals and 35% under the one measurement for a fourth, the gaps of 11 monolayers were on average a fifth narrower than tunnelling spectra give on a substrate (which itself narrows them), and the ionisation energies of three dichalcogenides were within 0.15 eV of the usual values on a substrate, so that with the narrow gaps their affinities came out 0.4 to 0.6 eV too large, while wide-gap BN's ionisation energy was 1.5 eV too small. Those tests were all without HSE06."}, "notes": ["X lies along the layer's a, and Y along its b.", "The layer's other figures leave out spin–orbit coupling.", "The shortest contact between the crystal's layers is Te–Cl.", "The layer was relaxed with about 14 Å of vacuum between its images, keeping its symmetry, and wasn't tested for distortions or unstable vibrations. Its cell is converged to about 0.3% by its stress, with any steps made between relaxations in fixed cells.", "The space group and the ground state are the bulk crystal's, as are the sizes of the errors in the later notes, though their warnings about the method hold for the layer too.", "The remaining notes are on the crystal's structure and ground state.", "The gap in r²SCAN+rVV10 is typically 20 to 30% too narrow, by our tests."], "caution": "Some of these results are doubtful; see the notes after them.", "values": {"exfoliation_energy_meV_per_Å2": 11.3, "exfoliation_energy_meV_per_atom": 47, "exfoliation_energy_from_a_better_stacking_meV_per_Å2": 12.0, "layer_band_gap_eV": 1.59, "layer_gap_is_direct": false, "layer_least_direct_gap_eV": 1.97, "layer_valence_top_at": "Γ", "layer_conduction_bottom_at": "X", "layer_band_gap_hse06_eV": 1.97, "layer_band_gap_with_spin_orbit_eV": 1.5, "layer_ionisation_energy_eV": 5.6, "layer_electron_affinity_eV": 4.01, "layer_magnetic_order": "none", "layer_thickness_between_outermost_nuclei_Å": 5.71, "layer_strain_when_freed_percent": {"least": 0.1, "greatest": 0.3}, "layer_spacing_in_the_crystal_Å": 7.84, "shortest_contact_between_layers_Å": 3.89}, "structure": {"free_layer": {"layer_group_in_its_standard_setting": "pmmn", "cell": {"a": 4.154, "b": 6.09, "gamma": 90.0}, "columns": ["element", "x", "y", "height_Å"], "atoms": [["Y", 0.75, 0.75, -1.198], ["Y", 0.25, 0.25, 1.198], ["Te", 0.75, 0.25, -1.087], ["Te", 0.25, 0.75, 1.087], ["Cl", 0.25, 0.75, -2.857], ["Cl", 0.75, 0.25, 2.857]], "relaxed_in": "r²SCAN+rVV10"}, "bulk_crystal": {"origin_choice": 2, "cell": {"a": 4.15, "b": 6.07, "c": 7.839}, "sites": [["Y", "2a", 0.25, 0.25, 0.1563], ["Te", "2b", 0.25, 0.75, 0.135], ["Cl", "2b", 0.25, 0.75, 0.631]], "relaxed_in": "r²SCAN+rVV10", "starting_structure": "a calculated one, made by putting other elements into a structure from the Materials Project or the Crystallography Open Database and relaxing it with the learned potential PET-OMat"}}, "ground_state": {"method": "r²SCAN+rVV10", "program": "dft", "energy_above_hull_meV_per_atom": 44, "magnetic_order": "none"}, "notes_on_the_results": {"notes": ["By an estimate from runs of rigid layers, the crystal would gain 0.8 meV/Å² by sliding its layers to another stacking.", "Where the edges lie is less sure than the gap, since other valleys may come close.", "In HSE06, by the DFT code, at the same positions and without spin–orbit coupling, the layer's gap is 1.97 eV, indirect by 0.41 eV. The crystal's gap in HSE06 is 1.88 eV.", "In the DFT code's r²SCAN+rVV10, the layer's gap is 1.50 eV with spin–orbit coupling and 1.59 eV without.", "The remaining notes are on the crystal's structure and ground state.", "Another structure of this formula, one built by analogy with a form of NdTeCl, in space group P4/nmm, lies 14 meV per atom below the crystal."]}, "run_times": {"this_property": ["r²SCAN+rVV10 single point, 32 runs (6 atoms): from 9 s (18 k-points, cell with vacuum) to 20 s (96 k-points) on 4 vCPUs (Intel Xeon), summing to 8.1 min.", "r²SCAN+rVV10 relaxation in a fixed cell, 4 runs (6 atoms, 24 k-points, cell with vacuum): from 18 s (4 steps) to 25 s (5 steps) on 4 vCPUs (Intel Xeon), summing to 84 s.", "r²SCAN+rVV10 single point with band energies, 6 runs (6 atoms): from 15 s (18 k-points, bands at 12 k-points) to 32 s (24 k-points, bands at 43 k-points, cell with vacuum) on 4 vCPUs (Intel Xeon), summing to 2.2 min.", "HSE06 single point with band energies, 2 runs (6 atoms): 9 s (108 k-points, bands at 1 k-point) and 11 s (18 k-points, bands at 2 k-points) on 16 vCPUs (AMD EPYC).", "r²SCAN+rVV10+SOC single point with band energies (6 atoms, 18 k-points, bands at 12 k-points, cell with vacuum): 12 s on 16 vCPUs (Intel Xeon).", "Together these used 55 vCPU-minutes."]}}